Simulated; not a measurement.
{"material": "amorphous W₅₁Ti₄₉", "family": "amorphous metals", "design": {"base": "W", "second": "Ti", "second_percent": 49, "third": null, "third_percent": 0, "fourth": null, "fourth_percent": 0}, "nominal_atomic_percent": {"Ti": 49.0, "W": 51.0}, "method": "One cell of this glass, which learned potentials quenched from the melt and DFT then relaxed. One cell's values scatter about the glass's. So fast a quench leaves more disorder than a real glass has, and the composition may really crystallise or unmix. VASP then calculated the cells in r²SCAN at one k-point, without spin. A cell counts as relaxed if no force is over 0.15 eV/Å. For the moduli, our DFT code relaxed the atoms of this cell further, to a tolerance of 0.01 eV/Å, in r²SCAN at one k-point, at VASP's volume and with spin treated as in VASP. No atom moved by more than 0.05 Å. Our DFT code then relaxed the atoms again under each of six strains, at ±1%. A cell gives no moduli if an atom then moves by over 0.15 Å. One k-point is coarse for a metal, so a finer mesh could move the moduli either way. The moduli are Voigt's averages, an upper bound. Neighbours are counted within the mean of their solid-angle shells, and their means are over the atoms. The mean bond length averages each kind of bond's median. The formation energy is from the elements' crystals and molecules, whose runs had their own cutoff and k-meshes, with no correction.", "check_against_measurements": {"summary": "Against measurements on amorphous metals, this method's mean error, and its root-mean-square error in a change, were: density 3% high and 9% (31 cases); Young's modulus 9% low and 17% (58 cases, and 2 with no value). Over amorphous materials of all sorts, they were 1% high and 2% for 50 bond lengths, and 1% high and 13% for 53 coordination numbers. No formation energy or thermal conductivity was compared. Magnetisations were compared almost only for alloys rich in Fe, Co and Ni. The spins start parallel, so a dilute alloy can keep a moment here and really be no ferromagnet, as Co₄₅Y₅₅ did, with 0.12 T. Moduli for which DFT relaxed the atoms under strain, as here, weren't compared with measurements. In those that were, a learned potential proposed how the atoms shift, which relaxes them less fully, and so gives stiffer values. So this record's method is probably further below measured moduli, on average, than that comparison shows.", "properties": {"density": {"bar": "missed, with an error in a change of 9%, against a bar of 5.5% and 80% for predicting no change", "least_change_taken_as_resolved": "10%"}, "Young's modulus": {"bar": "unchecked", "least_change_taken_as_resolved": "22%"}}}, "atoms_in_the_cell": {"Ti": 49, "W": 51}, "density_g_per_cm3": 11.724, "youngs_modulus_gpa": 115.491, "mean_coordination": 12.72, "mean_bond_length_angstrom": 2.883, "formation_energy_ev_per_atom": 0.18, "bulk_modulus_gpa": 181.442, "shear_modulus_gpa": 41.427, "failures": [], "structure_from_the_learned_potential": {"cubic_cell_side_angstrom": 11.874, "positions_angstrom": {"Ti": [[11.803, 1.82, 10.161], [0.411, 6.344, 10.244], [3.421, 9.622, 8.795], [7.27, 11.68, 11.722], [11.678, 1.528, 1.023], [9.65, 7.13, 4.118], [9.773, 9.978, 4.001], [10.163, 0.8, 7.751], [11.827, 0.072, 3.392], [9.334, 0.765, 4.966], [8.894, 2.245, 9.288], [10.756, 4.628, 5.045], [11.795, 10.883, 6.213], [1.37, 3.076, 3.252], [1.281, 9.611, 1.754], [1.484, 3.68, 6.413], [7.527, 4.643, 0.18], [4.44, 0.107, 4.672], [6.608, 2.432, 10.604], [6.54, 1.672, 4.073], [10.481, 4.243, 10.539], [9.978, 7.121, 9.141], [7.787, 8.489, 8.128], [4.158, 1.741, 7.042], [7.816, 6.947, 1.721], [9.234, 2.417, 0.414], [8.63, 3.302, 6.522], [10.116, 9.983, 8.719], [4.39, 7.732, 10.511], [1.09, 1.469, 7.683], [8.649, 0.499, 2.357], [0.207, 6.204, 7.217], [4.043, 4.713, 7.288], [8.326, 3.42, 3.197], [11.352, 9.068, 11.161], [8.617, 9.194, 11.272], [2.129, 8.277, 6.374], [6.882, 10.756, 4.525], [5.754, 11.691, 2.094], [7.226, 8.076, 5.432], [2.695, 0.662, 9.671], [2.599, 0.237, 2.155], [4.515, 9.104, 5.404], [0.17, 8.325, 4.235], [3.159, 5.208, 2.368], [1.412, 3.998, 9.359], [2.255, 2.701, 0.241], [10.025, 5.196, 1.892], [4.449, 1.115, 11.826]], "W": [[1.248, 11.454, 11.701], [5.387, 5.159, 9.848], [2.812, 5.564, 11.339], [6.726, 5.757, 7.356], [6.299, 3.038, 8.189], [3.786, 10.398, 11.753], [0.551, 8.571, 8.473], [5.251, 0.263, 9.237], [2.102, 10.328, 4.369], [10.925, 3.691, 7.921], [9.783, 6.543, 11.597], [9.225, 6.054, 6.745], [11.488, 2.007, 5.579], [2.074, 1.097, 5.04], [5.836, 4.55, 2.879], [10.02, 11.844, 10.753], [10.364, 8.425, 6.523], [0.281, 5.739, 3.248], [4.211, 9.851, 2.723], [2.658, 6.616, 8.67], [5.43, 6.218, 0.658], [4.761, 6.229, 5.246], [8.681, 10.518, 6.532], [6.116, 3.671, 5.665], [7.117, 0.928, 6.747], [7.116, 7.068, 10.438], [10.37, 10.753, 1.198], [5.487, 7.48, 3.135], [10.719, 2.751, 3.074], [1.93, 8.543, 10.841], [3.721, 3.459, 4.776], [0.582, 11.104, 9.168], [0.824, 6.996, 1.097], [5.71, 10.571, 7.159], [4.136, 2.294, 2.53], [2.799, 11.19, 6.921], [4.764, 3.771, 0.312], [6.017, 8.935, 0.643], [7.659, 5.562, 4.603], [5.077, 7.677, 7.864], [3.427, 7.817, 1.095], [6.055, 9.636, 9.898], [0.378, 4.354, 0.691], [2.712, 7.744, 3.62], [3.919, 3.007, 9.658], [8.266, 4.83, 9.259], [2.092, 5.742, 5.088], [6.705, 2.184, 1.366], [7.808, 11.427, 9.047], [10.372, 8.186, 1.792], [7.853, 9.583, 2.277]]}}, "structure_relaxed_by_dft": {"cubic_cell_side_angstrom": 11.841, "positions_angstrom": {"Ti": [[0.011, 1.821, 9.925], [0.371, 6.261, 10.333], [3.34, 9.572, 8.725], [7.474, 11.761, 11.66], [11.714, 1.552, 0.779], [8.881, 7.865, 4.118], [10.311, 10.056, 3.852], [10.172, 0.851, 7.671], [0.04, 0.266, 3.214], [9.39, 0.754, 4.953], [8.677, 2.064, 9.232], [10.441, 4.865, 5.007], [11.691, 11.099, 6.104], [1.555, 2.786, 2.783], [1.136, 9.507, 1.789], [1.312, 3.958, 6.129], [7.497, 4.678, 0.297], [4.456, 0.081, 4.648], [6.6, 2.561, 10.682], [6.783, 1.438, 4.069], [10.54, 4.191, 10.364], [9.855, 7.035, 9.226], [7.726, 8.409, 8.27], [4.106, 1.748, 6.962], [7.815, 6.996, 1.648], [9.245, 2.491, 0.277], [8.521, 3.269, 6.492], [10.086, 9.9, 8.605], [4.38, 7.682, 10.513], [1.17, 1.617, 7.505], [8.873, 0.638, 2.322], [0.07, 6.218, 7.213], [4.036, 4.617, 7.368], [8.419, 3.341, 3.338], [11.301, 8.934, 11.129], [8.592, 9.149, 11.188], [1.531, 8.786, 6.384], [6.735, 10.433, 4.472], [5.807, 11.648, 2.096], [6.837, 8.055, 5.81], [2.813, 0.543, 9.53], [2.645, 0.146, 2.075], [4.201, 9.027, 5.478], [11.751, 7.598, 4.172], [3.193, 5.245, 2.471], [1.574, 4.053, 9.096], [2.274, 2.564, 0.0], [10.098, 5.476, 2.342], [4.592, 0.984, 11.773]], "W": [[1.193, 11.3, 11.512], [5.338, 5.105, 9.94], [2.766, 5.525, 11.392], [6.648, 5.602, 7.349], [6.235, 3.027, 8.128], [3.696, 10.308, 11.734], [0.46, 8.421, 8.649], [5.601, 0.513, 9.152], [1.907, 10.327, 4.288], [10.894, 3.708, 7.788], [9.824, 6.335, 11.736], [9.066, 6.114, 6.784], [11.406, 2.219, 5.379], [2.048, 1.168, 4.879], [5.904, 4.49, 2.886], [10.133, 11.761, 10.555], [10.299, 8.373, 6.486], [0.82, 5.165, 3.687], [4.121, 9.816, 2.739], [2.592, 6.619, 8.669], [5.388, 6.208, 0.771], [4.932, 6.081, 5.149], [8.639, 10.397, 6.373], [5.99, 3.477, 5.528], [7.134, 0.829, 6.734], [7.075, 7.022, 10.516], [10.427, 10.79, 1.054], [5.626, 7.668, 3.194], [10.798, 2.871, 2.853], [1.935, 8.437, 10.944], [3.501, 3.57, 4.752], [0.635, 11.08, 8.857], [0.762, 6.836, 1.372], [5.688, 10.411, 7.198], [4.292, 2.234, 2.635], [2.748, 11.258, 6.794], [4.68, 3.72, 0.41], [6.029, 8.943, 0.64], [7.612, 5.601, 4.617], [4.927, 7.554, 7.807], [3.395, 7.761, 1.19], [5.948, 9.701, 9.912], [0.352, 4.314, 0.744], [2.567, 7.707, 3.666], [3.943, 2.884, 9.667], [8.179, 4.73, 9.36], [2.511, 6.352, 5.931], [6.798, 2.197, 1.396], [7.92, 11.225, 8.98], [10.279, 8.224, 1.759], [7.978, 9.816, 2.158]]}}, "run_times": ["tight r²SCAN relaxation in our DFT code, 3 runs (100 atoms): 33 to 90 s each on 16 vCPUs (AMD EPYC, Intel Xeon).", "r²SCAN relaxations in our DFT code at a strain of each sign, 16 runs (100 atoms): 55 to 221 s each on 16 vCPUs (AMD EPYC, Intel Xeon)."]}